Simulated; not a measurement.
{"formula": "C10H16N2O8", "space_group": "P-1", "property": "lattice thermal conductivity", "of": {"temperature_K": 600}, "method": {"name": "the phonons' Boltzmann equation with three-phonon, four-phonon and isotope scattering, and wave-like tunnelling between branches, on forces from r²SCAN+rVV10", "program": "The DFT code, phono3py 4.13 and FourPhonon 1.3, with our own scripts for the force constants", "known_error": "In our tests near 300 K, some in PBEsol, crystals that were too anharmonic for this method or had imaginary modes came out at 0.3 to 4 times the measured value."}, "notes": ["An element's sites are numbered in the order in which the structure lists them.", "Wavevectors q are in the reciprocal axes of the conventional cell.", "The remaining notes are on the crystal's structure and ground state.", "In a crystal of molecules, the gap in r²SCAN+rVV10 was typically 35 to 45% narrower than by G₀W₀ in our tests."], "caution": "Some of these results are doubtful; see the notes after them.", "structure": {"cell": {"a": 5.734, "b": 6.216, "c": 8.76, "alpha": 91.97, "beta": 96.36, "gamma": 105.37}, "sites": [["C", "2i", 0.0323, 0.2576, 0.3248], ["C", "2i", 0.1521, 0.2966, 0.7012], ["C", "2i", 0.2585, 0.2609, 0.4256], ["C", "2i", 0.3082, 0.2754, 0.5793], ["C", "2i", 0.4184, 0.9796, 0.0634], ["H", "2i", 0.1414, 0.7658, 0.4953], ["H", "2i", 0.196, 0.7105, 0.1557], ["H", "2i", 0.2018, 0.6731, 0.9651], ["H", "2i", 0.2725, 0.0618, 0.0447], ["H", "2i", 0.4067, 0.2573, 0.3594], ["H", "2i", 0.4432, 0.6574, 0.0935], ["H", "2i", 0.4942, 0.2821, 0.6249], ["H", "2i", 0.4758, 0.9593, 0.8249], ["O", "2i", 0.0395, 0.2712, 0.1858], ["O", "2i", 0.0792, 0.7488, 0.3343], ["O", "2i", 0.1719, 0.7618, 0.6156], ["O", "2i", 0.2549, 0.3575, 0.8346], ["N", "2i", 0.3067, 0.7362, 0.0682]], "relaxed_in": "r²SCAN+rVV10", "starting_structure": "a measured one from the Crystallography Open Database"}, "values": {"conductivity_W_per_m_K": null}, "ground_state": {"method": "r²SCAN+rVV10", "program": "dft", "energy_above_hull_meV_per_atom": 161, "magnetic_order": "none"}, "notes_on_the_results": {"notes": ["The conductivity isn't settled, since at 600 K the calculated widths of its phonons are on average 48.3% of their frequencies, counting none as over 100%, and we trust this perturbation theory only up to 8%. Without four-phonon scattering, whose calculated rates are unsure once they are so high, the mean width would be 9.9%. The fitted force constants give no imaginary phonon.", "Much of the heat would pass by tunnelling between modes, which this method overestimates in a crystal of weakly bound layers, chains or molecules. The solution itself came to 3.30 W/(m K), as a mean over directions. That and the figures below may be far off, and count as no values. In our tests, crystals that were too anharmonic mostly came out at 0.4 to 0.9 times their measured conductivities, but CuI at 4 times. The force constants were fitted to the forces in 142 randomly displaced supercells, with Born charges found by perturbation theory with r²SCAN.", "By direction, the solution came to 4.23 W/(m K) along a, 1.55 along b and 4.28 along c, and its principal values are 1.20, 3.75 and 4.95. The lowest lies 8° from the normal to a and c. The lowest isn't settled, since much of it is tunnelling between modes, which this method overestimates across weakly bound layers or chains. The middle principal value, 3.75, may be too high, since 99% of it is tunnelling between modes, which this method overestimates across weakly bound chains or molecules.", "The heat capacity is 3.01 MJ/(m³ K). In displacements as large as classical thermal motion's, the cubic forces are 19% of the harmonic ones. The strongest bonds set that figure, which says little of a loosely held atom. Over all the modes, most of which carry little heat, the phonons' widths are on average 48.3% of their frequencies, and would be 9.9% without four-phonon scattering. Four-phonon collisions make 61% of the scattering of those that carry the heat.", "Half of the heat is carried by phonons below 40 cm⁻¹, and nine tenths below 240, in a spectrum that reaches 3303 and whose widest gap runs from 2288 to 3053. Half is carried by free paths of over 0.55 nm, in modes that hold 0.44% of the heat capacity. Half is carried by phonons that are faster than 2.1 km/s, and half by those that live longer than 0.23 ps. These medians follow whichever modes still carry the heat, so more scattering can raise them.", "By frequency, in steps of 100 cm⁻¹ from zero, the shares of the heat are 84, 5, 2, 4, 0, 0 and 0%, with 5% above 700. By branch, counted from the lowest at each wavevector, the first 6 carry 24, 35, 12, 4, 3 and 2%, and the other 102 together 20%.", "These are the 8 modes with the largest shares of the heat on this mesh of 175 wavevectors, each with its number of equivalent wavevectors, its frequency, speed and lifetime, and their joint share: branch 2 at q = (0, 0, 1/5), ×2, 19 cm⁻¹, 2.9 km/s, 1.5 ps, 6.8%; branch 2 at q = (0, 1/5, 0), ×2, 23 cm⁻¹, 2.2 km/s, 1.4 ps, 5.3%; branch 1 at q = (0, 0, 1/5), ×2, 14 cm⁻¹, 1.9 km/s, 2.5 ps, 4.8%; branch 2 at q = (1/7, −1/5, 0), ×2, 29 cm⁻¹, 2.2 km/s, 1.1 ps, 4.4%; branch 2 at q = (1/7, 1/5, −1/5), ×2, 41 cm⁻¹, 2.2 km/s, 0.93 ps, 2.5%; branch 3 at q = (1/7, 0, 0), ×2, 38 cm⁻¹, 4.1 km/s, 0.23 ps, 2.4%; branch 2 at q = (1/7, 1/5, 0), ×2, 38 cm⁻¹, 2.7 km/s, 0.60 ps, 2.4%; branch 2 at q = (−1/7, 1/5, 1/5), ×2, 37 cm⁻¹, 2.4 km/s, 0.56 ps, 2.1%. The modes nearest Γ also stand for the longer waves that the mesh misses, so their shares, and those of the lowest frequencies, depend on the mesh. The four-phonon rates are sampled at random, so the lifetime and share of a mode that is scattered mostly that way can be far off.", "It would be 5% higher without four-phonon scattering, the same with one isotope of each element, and the same by relaxation times, which treat every collision as resisting the flow. Tunnelling between modes gives 99% of it, or 3.3 W/(m K), which is left out of the shares of the heat above. In grains of 100 nm, whose walls scatter every phonon, it is 3.30 W/(m K), or 100% as much. That includes 3.3 W/(m K) of tunnelling, which was calculated again with the walls' scattering added to the modes' widths. Of the heat in those grains, tunnelling aside, half is carried below 41 cm⁻¹ and nine tenths below 284, and the lowest three branches carry 71%. Tunnelling isn't calculated again for the mean values without four-phonon scattering and with one isotope of each element, but is held at 3.3 W/(m K).", "By the fitted force constants, the lowest optical mode at Γ is 43 cm⁻¹, with 50% of its kinetic energy on O (17% on O2 and 13% on O4), 31% on C and 12% on N; and the lowest mode of the waves that double the cell, at q = (0, 1/2, 0), is 18 cm⁻¹, moving the atoms mostly along a, with 47% of its kinetic energy on O (16% on O2 and 12% on O3), 36% on C and 10% on N. Under 40 cm⁻¹ the fit can be off by tens of cm⁻¹, and can hide a weak instability. A mode can be low because its atoms are heavy, so these shares needn't show which atom is held most loosely.", "At 600 K its phonons are strongly damped. Heat then also shifts their frequencies, which is left out, and can change the value by a third or more. The widths and the four-phonon share may be too high, and the conductivity too low, since the crystal has stiff bonds, with phonons up to 3303 cm⁻¹, and where such bonds swing, as in a molecular ion, this method can overstate four-phonon scattering. Hydrogen's zero-point motion is large, and its effect on the force constants is left out. In our test, r²SCAN gave LiH 1.5 times its measured conductivity, and NaH 3 times a pressed pellet's.", "In its harmonic spectrum, by frozen waves, a mode at Γ or on the zone's boundary is too soft, beside the calculation's noise, to be sure of its frequency or that it's real.", "The remaining notes are on the crystal's structure and ground state.", "Its volume ends 5% smaller than in the measured structure from which it began. The calculation leaves out thermal and zero-point expansion."]}, "run_times": {"this_property": ["Drawing of randomly displaced supercells: 9 s on 4 vCPUs (AMD EPYC).", "r²SCAN+rVV10 single point, 146 runs: from 5 s (108 atoms, 4 k-points) to 46 s (180 atoms, 6 k-points) on 16 vCPUs (Intel Xeon), summing to 35 min.", "r²SCAN DFPT permittivity and Born charges with their ground state (36 atoms, 40 k-points, further k-points of its own for the field's response): 23 s on 16 vCPUs (Intel Xeon).", "phono3py and FourPhonon, phonon Boltzmann transport with three-phonon scattering and randomly sampled four-phonon processes, after a fit of force constants to given forces (36 atoms, 175 three-phonon q-points): 38 min on 32 vCPUs (AMD EPYC).", "Together these used 29 vCPU-hours."]}}